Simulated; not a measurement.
{"formula": "Rh2IrZn9", "space_group": "P-1", "property": "optical response and colour of a metal", "method": {"name": "r²SCAN", "program": "dft", "known_error": "In our tests on 21 metals, its reflectance near 633 nm missed the measured one by 4 percentage points in the median, but by 19 to 28 in copper, TiN and AuAl₂, and in an earlier test by 38 in VN."}, "notes": ["The spectrum is that of independent particles, without local fields or spin–orbit coupling. The free electrons' damping isn't calculated, but taken as 0.1 eV. The transitions between bands are smeared by 0.1 eV, and their lifetimes, which would smooth peaks and dips, are left out.", "A reflectance is a flat surface's at normal incidence, and the colour is that of its mirror reflection in daylight. They and ε are means over polarisations. The film is free-standing and has that mean ε, and the sunlight is AM1.5G. The sphere is far smaller than the wavelength, and a value for a range is a mean over photon energy.", "The lowest plasmon is taken as the first energy at which ε₁ rises through zero with an ε₂ under 2, or under 5 if that zero is sharp. The strongest peak of energy loss can lie far higher. Over 8 eV ε₁ often grazes zero, so the plasmon can be many eV wide, and another zero could have counted. Its energy hasn't been tested against measurement."], "caution": "The crystal's structure or ground state is in some doubt; see the notes after the results.", "structure": {"cell": {"a": 4.58, "b": 4.796, "c": 7.913, "alpha": 89.88, "beta": 107.08, "gamma": 97.45}, "sites": [["Rh", "2i", 0.4947, 0.2521, 0.5998], ["Ir", "1a", 0, 0, 0], ["Zn", "1g", 0, 0.5, 0.5], ["Zn", "2i", 0.003, 0.5055, 0.1627], ["Zn", "2i", 0.0108, 0.9946, 0.3383], ["Zn", "2i", 0.4906, 0.247, 0.2625], ["Zn", "2i", 0.4955, 0.2398, 0.9206]], "relaxed_in": "r²SCAN", "starting_structure": "a calculated one from the Alexandria database"}, "values": {"unscreened_plasma_energy_of_free_electrons_eV": 4.34, "least_unscreened_plasma_energy_over_polarisations_eV": 3.93, "polarisation_of_plasmon_and_onset": "in the direction in which the crystal conducts best", "lowest_plasmon_eV": 15.06, "interband_onset_eV": null, "reflectance_percent": {"450 nm": 49, "550 nm": 53, "633 nm": 55, "650 nm": 56}, "permittivity_at_633_nm": {"ε1": -2.4, "ε2": 18}, "interband_ε2": {"0.5 eV": 87, "0.75 eV": 47, "1 eV": 33, "1.25 eV": 27, "1.5 eV": 22, "2 eV": 18, "3 eV": 13, "5 eV": 9.2}, "plasmonic_quality_−ε1/ε2_at_633_nm": 0.13, "colour_CIELAB": {"L*": 78, "a*": 0, "b*": 4, "C*": 4}, "sunlight_absorbed_by_an_opaque_piece_percent": 40, "daylight_through_a_10_nm_film_percent": 26, "width_of_hyperbolic_range_eV": 0.0, "absorption_of_a_small_sphere_in_water_um2_per_um3": {"400 to 700 nm": 16, "700 to 1350 nm": 5.5}, "mean_interband_ε2_from_800_to_2500_nm": 39}, "ground_state": {"method": "r²SCAN", "program": "dft", "energy_above_hull_meV_per_atom": 94, "magnetic_order": "none"}, "notes_on_the_results": {"notes": ["The free electrons' plasma energy is 4.34 eV (4.9 at 7° from a, 4.1 at 30° from c and 3.9 at 33° from b). The plasmon is given for light polarised in the direction in which the crystal conducts best. That polarisation's ε₁ first rises through zero at 3.07 eV, but with an ε₂ of 13 that is too damped to count as a plasmon. The lowest zero that is sharp, or has little loss, is the plasmon at 15.06 eV.", "For light polarised in the direction in which the crystal conducts best, the ε₂ of the transitions between bands is already over 1 at 0.3 eV, the lowest energy that is looked at, so no onset is given. A clear window, in which it stays under 1 just above the plasmon, is looked for only where the plasmon lies under 5 eV.", "At 633 nm, by axis, ε is −5.9 + 20i at 22° from a, −3.0 + 17i at 41° from c and 1.8 + 19i at 20° from b. Depending on the polarisation, the reflectance runs from 51 to 60%, a contrast of 9 points.", "The absorption of a small sphere of it in water has no strong, clear peak between 0.5 and 5 eV, but rises to 58 μm² per μm³ by 5 eV. The sphere's plasmon needs ε₁ near −3.5 and a small ε₂.", "From 1.53 eV to 4.14 eV, ε₁ is negative for one polarisation and positive for another. But to count as hyperbolic it has to be larger in size than ε₂ in both, and no such range is 0.05 eV wide. Within that stretch it comes nearest at 2.64 eV, where ε is −3.5 + 13i at 23° from a and 2.8 + 16i at 13° from b.", "The remaining notes are on the crystal's structure and ground state.", "Started from a learned potential's guess instead, DFT relaxes the crystal into another form, with space group P2/m and 13.63 Å³ per atom, which is 44 meV per atom lower, and which the energy above the hull doesn't count."]}, "run_times": {"this_property": ["r²SCAN single point with independent-particle optics (12 atoms, 400 k-points, 200-point k-mesh for the optics, 149 bands, k·p interpolation between the k-points): 83 s on 16 vCPUs (Intel Xeon)."]}}